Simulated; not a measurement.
{"fragment": "SiCl2N(CH3)2", "formula": "SiC2H6NCl2", "face": "C54-TiSi₂(131)", "about": "Part of a network of reactions for the thermal atomic layer deposition of TiSi2 on itself. The slab was cut from the crystal at rev-vdW-DF2's lattice (a = 4.805, b = 8.267, c = 8.541 Å), and is 7.5 Å thick, with its lowest 50% of atoms held and Si and Ti outermost. In rev-vdW-DF2 its surface energy is 10% above that of the lowest face that was tried, (111), at chemical potentials midway between those of the film's equilibria with its two neighbouring solids. In rev-vdW-DF2's tests of this slab with Cl, CO and an adatom, a finer k-mesh than the energies' moved an energy of adsorption by up to 0.01 eV (0.8%), a wider cell (where the site was the same) by 0.008 eV (0.5%), and more held layers by 0.01 eV (0.7%), where the percentages are of those energies' mean size. By rev-vdW-DF2's static energies this ending would take up more Si even at the film's Si-poor limit, so a lone fragment here binds to a face that would probably be partly covered. The film is taken to be this form of the crystal, though it may grow in another, or be amorphous.", "method": "Plane-wave PAW DFT. rev-vdW-DF2 made the structures and vibrations, from starts that learned potentials proposed, and r²SCAN+rVV10, optB88-vdW and RPBE are single points on those structures. optB88-vdW is close kin to rev-vdW-DF2, so their agreement shows little, and RPBE has no dispersion, so it binds large fragments too weakly. A star marks what is adsorbed. Each fragment is alone in its cell on a clean face, where a film that grows is crowded and rough. Energies are electronic, with no zero-point energy unless they say so. The slab is Ti24Si48, with its lowest 36 atoms held, in a cell of 1.11 nm² by 25 Å, with a dipole correction. Its k-mesh is 2×2 shifted for structures and 3×3 shifted for energies, which are extrapolated from a Gaussian smearing of 0.2 eV. Each energy had a search for lower electronic states. rev-vdW-DF2's also tested for a magnet, and the other methods have spin only where it found one. Free molecules and solids were relaxed in rev-vdW-DF2 too, in cells and meshes of their own, and each method has one cutoff for them and the slab. Atoms count as bonded within 1.22 times the sum of their covalent radii plus 0.1 Å, and hollows of different stacking aren't told apart. Wavenumbers are with the slab held still, so by the reduced mass the stretch of a bond to one of its atoms is too low, by up to about half where that atom is much the lighter.", "search": "The learned potential PET-MAD relaxed 112 starts, which were made by docking it at random sites. It then tried 96 changes to the lowest. Another learned potential relaxed 144 more starts. DFT relaxed 4 of the proposed structures.", "known_errors": ["Against 9 binding energies of H, O and small molecules on Ru, Rh and Ir, derived from measurements, the mean absolute error was 0.33 eV (29% of the mean size) in rev-vdW-DF2, 0.49 (43%) in r²SCAN+rVV10, 0.33 (29%) in optB88-vdW and 0.29 (25%) in RPBE. In rev-vdW-DF2, all of them were too strong. RPBE's error is mostly that of NH₃ and two alkanes, which it binds too weakly or not at all. In rev-vdW-DF2, 7 differences between them of over 0.2 eV (0.61 on average) were 25% off, and 100% had the right sign. So rev-vdW-DF2 missed our pass mark (0.2 eV and 25%, with differences under 50% off and 85% right in sign). Trends between faces are barely tested. No measured case had a halogen, a precursor or a large ligand, or was on Mo or a compound.", "A random 75 early fragments were searched again, about three times as hard and from another seed. In rev-vdW-DF2 that found a state over 0.1 eV lower (3% of a mean formation energy) in 6 of them, by at most 0.8 eV. The larger ones among them had had about 50 to 65 starts on PET-MAD, where later ones have 112."], "first_starts_that_became_something_else_on_PET-MAD": {"SiClN(CH3)2* + Cl*": 55, "SiN(CH3)2* + 2 Cl*": 16}, "formation_energy_eV": {"reaction": "2 CH4(g) + NH3(g) + SiH4(g) + 2 HCl(g) → SiCl2N(CH3)2* + 5.5 H2(g)", "rev-vdW-DF2": -2.47, "r²SCAN+rVV10": -2.28, "optB88-vdW": -2.58, "RPBE": -0.31, "range": "2.27 eV, 119% of their mean size (0.30 eV without RPBE)", "signs": "agree"}, "in_rev-vdW-DF2": {"bonded": "N to 1 Ti; Si to 2 Ti; Cl to 1 Ti", "bonds_to_the_slab_Å": {"N5–Ti(s)": [2.22], "Si10–Ti(s)": [2.6, 2.89], "Cl12–Ti(s)": [2.52]}, "own_bonds_Å": {"C1–N5": 1.49, "N5–C6": 1.5, "N5–Si10": 1.87, "Si10–Cl11": 2.12, "Si10–Cl12": 2.38}, "bader_charge_e": -0.7, "bader_charges_e": {"C1": 0.29, "N5": -1.39, "C6": 0.27, "Si10": 1.42, "Cl11": -0.74, "Cl12": -0.68}, "work_function_eV": {"clean": 4.38, "with_it": 4.39}, "d_band_centre_of_the_bonded_atoms_when_clean_eV": 1.04, "largest_move_of_a_slab_atom_Å": 0.16, "wavenumbers_cm-1": "61 67 75 97 148 161 165 177 183 190 238 258 318 328 384 440 489 526 871 995 1072 1081 1134 1197 1385 1413 1422 1431 1441 1448 2919 2921 2982 2988 3013 3056", "structure_Å": "C1 0.00 0.00 2.96; H2 0.14 1.09 3.02; H3 -0.95 -0.20 2.46; H4 -0.03 -0.41 3.98; N5 1.14 -0.59 2.20; C6 2.38 -0.17 2.90; H7 2.31 -0.41 3.98; H8 3.27 -0.68 2.49; H9 2.51 0.92 2.79; Si10 1.16 -2.41 1.79; Cl11 1.86 -3.27 3.60; Cl12 -1.14 -2.83 2.25; Ti(s) 1.32 -0.12 0.04; Ti(s) 2.20 -3.04 -0.50; Ti(s) -2.26 -3.32 0.05"}, "doubts": ["Some of these results are doubtful; see the notes after them."], "notes_on_the_results": {"doubts": ["In DFT 3 of its 4 starts didn't stay whole, and the lowest of those became SiN(CH3)2* + 2 Cl*, so this minimum may be a high and short-lived one, whose energy is no guide to how strongly the face binds it."]}, "run_times": ["a search for a fragment's poses with the learned potential PET-MAD (84 atoms): 774 s on 16 vCPUs (AMD EPYC).", "relaxations with a learned potential, and not DFT (84 atoms): 36 s on one shared H100.", "rev-vdW-DF2 relaxation of a slab, 5 runs (72 to 84 atoms): 31 to 245 s each on 16 vCPUs (AMD EPYC).", "rev-vdW-DF2 single point on a slab, with a search for lower electronic states, 3 runs (72 to 84 atoms): 14 to 344 s each on 16 vCPUs (AMD EPYC).", "r²SCAN+rVV10 single point on a slab, with a search for lower electronic states, 2 runs (72 to 84 atoms): 104 to 134 s each on 16 vCPUs (AMD EPYC).", "optB88-vdW single point on a slab, with a search for lower electronic states, 2 runs (72 to 84 atoms): 31 to 60 s each on 16 vCPUs (AMD EPYC, Intel Xeon).", "RPBE single point on a slab, with a search for lower electronic states, 2 runs (72 to 84 atoms): 24 to 40 s each on 16 vCPUs (AMD EPYC, Intel Xeon).", "rev-vdW-DF2 force constants of an adsorbate by finite differences in the DFT code, 2 runs (84 atoms): 379 to 1,203 s each on 16 vCPUs (AMD EPYC, Intel Xeon)."]}